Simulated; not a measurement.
{"formula": "CsRhCdH6", "space_group": "P312", "property": "electric field gradients and quadrupole couplings", "method": {"name": "r²SCAN", "program": "dft", "known_error": "In our tests on 74 crystals, 83 quadrupole couplings of various elements lay typically 10% from the measured ones, and within 25% four times in five, though small ones can be far off."}, "notes": ["The gradients are for atoms at rest. Vzz is the tensor's principal value of largest size. A coupling is the size of eQVzz/h, for the isotope's tabulated quadrupole moment Q (Stone, IAEA, INDC(NDS)-0833, 2021).", "Our tests had no ²H.", "The remaining notes are on the crystal's structure and ground state.", "The gap in r²SCAN is typically 20 to 30% too narrow, by our tests."], "values": {"sites": {"Cs": {"Vzz_1e21_V_per_m2": -12.4, "asymmetry": 0.0, "Vzz_axis": "along c", "isotope": "133Cs", "quadrupole_coupling_size_MHz": 1.03, "highest_NQR_line_MHz": 0.22}, "Rh": {"Vzz_1e21_V_per_m2": -0.27, "asymmetry": 0.0}, "Cd": {"Vzz_1e21_V_per_m2": 20.1, "asymmetry": 0.0}, "H": {"Vzz_1e21_V_per_m2": 1.09, "asymmetry": 0.3, "isotope": "2H", "quadrupole_coupling_size_MHz": 0.075, "highest_NQR_line_MHz": 0.062}}}, "structure": {"cell": {"a": 4.9, "c": 6.475}, "sites": [["Cs", "1a", 0, 0, 0], ["Rh", "1d", "1/3", "2/3", 0.5], ["Cd", "1f", "2/3", "1/3", 0.5], ["H", "6l", 0.0703, 0.3971, 0.3432]], "relaxed_in": "r²SCAN", "starting_structure": "a calculated one from the Alexandria database"}, "ground_state": {"method": "r²SCAN", "program": "dft", "energy_above_hull_meV_per_atom": 0, "magnetic_order": "none"}, "run_times": {"this_property": ["r²SCAN single point with electric field gradients (9 atoms, 294 k-points): 18 s on 4 vCPUs (Intel Xeon)."]}}